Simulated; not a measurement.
{"formula": "CaPdO(AsO4)", "space_group": "P-1", "property": "altermagnetism and spin splitting", "method": {"name": "r²SCAN", "program": "dft", "known_error": "Its classing of a given order agreed with a second analysis for all 137 antiferromagnets in our tests, so it is as sure as the calculated order and structure."}, "notes": ["The remaining notes are on the crystal's structure and ground state.", "r²SCAN can choose the wrong magnetic order, or give one to a crystal that really has none."], "caution": "The crystal's structure or ground state is in some doubt; see the notes after the results.", "values": {"is_altermagnet": false, "largest_spin_moment_within_a_sphere_μB": 0.66}, "structure": {"cell": {"a": 5.689, "b": 6.053, "c": 6.91, "alpha": 107.83, "beta": 98.16, "gamma": 111.4}, "sites": [["Ca", "2i", 0.3478, 0.6977, 0.2328], ["Pd", "1a", 0, 0, 0], ["Pd", "1b", 0, 0, 0.5], ["As", "2i", 0.3314, 0.6587, 0.7406], ["O", "2i", 0.0714, 0.9017, 0.2376], ["O", "2i", 0.0823, 0.6474, 0.8536], ["O", "2i", 0.2946, 0.3635, 0.5848], ["O", "2i", 0.3736, 0.8493, 0.6065], ["O", "2i", 0.4023, 0.2488, 0.0488]], "relaxed_in": "r²SCAN", "starting_structure": "a calculated one from the Alexandria database"}, "ground_state": {"method": "r²SCAN", "program": "dft", "energy_above_hull_meV_per_atom": 79, "magnetic_order": "antiferromagnetic"}, "notes_on_the_results": {"notes": ["In the calculated order, spins are opposed in all of the Pd1–Pd1 pairs at 5.69 Å and in none at 6.05 Å. An element's sites are numbered as they come in the structure. The real crystal's pattern can be another.", "It isn't an altermagnet, since a translation takes one spin's atoms to the other's, which makes the two spins' bands the same at every k-point. None of the orders that were searched is one.", "The remaining notes are on the crystal's structure and ground state.", "The crystal's relaxation began in space group C2/c with 16 atoms in the primitive cell, and didn't keep that symmetry.", "Against the structure on which the magnetic orders were first compared, the lowest one's relaxation strains the crystal by up to 5.8% and shifts atoms by up to 0.29 Å.", "Without a U, the gap in r²SCAN of a compound with moments on an open d shell can be several times too narrow."]}}